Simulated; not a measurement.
{"formula": "Na2Cu2B12O21", "space_group": "C2/c", "property": "altermagnetism and spin splitting", "method": {"name": "r²SCAN+U (U = 3 eV on Cu)", "program": "dft", "known_error": "Its classing of a given order agreed with a second analysis for all 137 antiferromagnets in our tests, so it is as sure as the calculated order and structure."}, "notes": ["These values belong to the calculated collinear order, which may well not be the real one, and another order would have others.", "The remaining notes are on the crystal's structure and ground state.", "In our tests on ten oxides and oxychlorides of divalent Cu, the gap in r²SCAN with a U missed measured ones by 0.4 eV on average, and was from 1.0 too narrow to 0.4 too wide.", "r²SCAN+U can choose the wrong magnetic order, or give one to a crystal that really has none."], "values": {"is_altermagnet": false, "largest_spin_moment_within_a_sphere_μB": 0.74, "best_other_order_less_best_altermagnet_meV_per_magnetic_atom": -11}, "structure": {"cell": {"a": 23.452, "b": 4.672, "c": 17.292, "beta": 125.09}, "sites": [["Na", "8f", 0.1361, 0.0878, 0.4902], ["Cu", "8f", 0.0482, 0.0097, 0.1069], ["B", "8f", 0.0151, 0.4115, 0.8275], ["B", "8f", 0.0572, 0.4463, 0.9915], ["B", "8f", 0.087, 0.1171, 0.7973], ["B", "8f", 0.1615, 0.4311, 0.1535], ["B", "8f", 0.165, 0.2399, 0.2933], ["B", "8f", 0.2472, 0.4095, 0.8162], ["O", "4e", 0, 0.4206, 0.25], ["O", "8f", 0.0303, 0.4174, 0.4068], ["O", "8f", 0.0372, 0.1774, 0.9957], ["O", "8f", 0.0489, 0.2072, 0.7046], ["O", "8f", 0.0741, 0.2148, 0.8594], ["O", "8f", 0.1066, 0.4108, 0.5721], ["O", "8f", 0.1317, 0.2478, 0.1969], ["O", "8f", 0.1425, 0.0683, 0.3345], ["O", "8f", 0.1929, 0.2339, 0.1216], ["O", "8f", 0.21, 0.3657, 0.7219], ["O", "8f", 0.222, 0.4068, 0.3535]], "relaxed_in": "r²SCAN+U (U = 3 eV on Cu)", "starting_structure": "a calculated one from the Materials Project"}, "ground_state": {"method": "r²SCAN+U", "program": "dft", "energy_above_hull_meV_per_atom": 3, "magnetic_order": "antiferromagnetic"}, "notes_on_the_results": {"notes": ["In the calculated order, spins are opposed in all of the Cu–Cu pairs at 3.03 Å. The real crystal's pattern can be another.", "It isn't an altermagnet, since an inversion takes one spin's atoms to the other's, which makes the two spins' bands the same at every k-point. Of the orders that were searched, the best altermagnet lies 11 meV per Cu higher. That compares the best order of each sort on the structure and k-points of the search's rougher runs, and so leaves out what each gains by relaxing."]}}